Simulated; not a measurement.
{"formula": "Co4Ni7Cu", "space_group": "P-3m1", "property": "orbital make-up of the electronic states", "method": {"name": "r²SCAN, with Löwdin's projections of the states", "program": "our DFT code", "known_error": "In our tests on 61 crystals, our DFT code and VASP agreed within 0.05 eV on a centre and 1 point on a share nine times in ten, but another choice of orbitals often changes a share by 10 to 60% of itself, and typically moves a centre by 0.1 eV, or by 0.3 for an early metal's d and 0.7 for a metal's p."}, "notes": ["Our DFT code projects the states on free atoms' orbitals, made orthogonal by Löwdin's method, and our own script averages over energy, so counts and shares are approximate.", "A shell's centre is the mean energy of the middle 80% of its filled states, over all its element's atoms, and its marks are the means around their 10% and 90% points. Its count includes its share of the bonds, so a formally empty shell has one too.", "Energies are from the Fermi level, and states are counted down to −12 eV. A shell may have gaps between its marks, so its centre is a mean and needn't be a level. Weight in a distant band can pull a mark far out, and the centre too.", "Densities of states are of both spins, and are converged to about 5%, except beside narrow peaks and in dips. Those at the Fermi level are averaged over about 0.1 eV, so beside a steep edge they take in its tail.", "The rest of the states lies in shells that aren't named, such as most elements' outer s, or in no orbital, as between the atoms. Most metals' empty p shells aren't projected on, so their neighbours' counts and shares take in part of that weight.", "The remaining notes are on the crystal's structure and ground state.", "r²SCAN puts the magnetic metals Cr, Fe and Co too low in energy beside many of their compounds, so one that has been made can seem unstable, most of all where that element is among its competing phases.", "r²SCAN can give a metal moments that are too large, or that the real one lacks, and can choose the wrong order."], "caution": "The crystal's structure or ground state is in some doubt; see the notes after the results.", "values": {"filled_shells": {"Co 3d": {"electrons_per_atom": 7.7, "centre_eV": -2.98, "lower_mark_eV": -5.1, "upper_mark_eV": -0.9}, "Ni 3d": {"electrons_per_atom": 8.8, "centre_eV": -2.37, "lower_mark_eV": -4.4, "upper_mark_eV": -0.8}, "Cu 3d": {"electrons_per_atom": 9.8, "centre_eV": -3.15, "lower_mark_eV": -4.7, "upper_mark_eV": -1.6}}, "states_at_the_fermi_level_per_eV_per_atom": 0.93, "mean_states_per_eV_per_atom_in_ranges_from_the_fermi_level": {"−1.5 to 0 eV": 1.44, "−0.3 to 0 eV": 0.92, "0 to 0.3 eV": 1.02, "0 to 1.5 eV": 0.83}, "shares_at_the_fermi_level_percent": {"Ni 3d": 52, "Co 3d": 35, "Cu 3d": 1, "the rest": 11}, "states_at_the_fermi_level_per_eV_per_atom_of_its_element": {"Co 3d": 0.98, "Ni 3d": 0.83, "Cu 3d": 0.14}}, "structure": {"cell": {"a": 2.458, "c": 24.39}, "sites": [["Co", "2d", "1/3", "2/3", 0.0833], ["Co", "2d", "1/3", "2/3", 0.3324], ["Ni", "1a", 0, 0, 0], ["Ni", "2c", 0, 0, 0.2495], ["Ni", "2d", "1/3", "2/3", 0.5853], ["Ni", "2d", "1/3", "2/3", 0.8339], ["Cu", "1b", 0, 0, 0.5]], "relaxed_in": "r²SCAN", "starting_structure": "a calculated one from the Alexandria database"}, "ground_state": {"method": "r²SCAN", "program": "our DFT code", "energy_above_hull_meV_per_atom": 29, "magnetic_order": "ferromagnetic", "kind_of_order_is_decided_in_this_method": false}, "notes_on_the_results": {"notes": ["Within 1.5 eV of the Fermi level the density of states, per eV and atom and averaged over about 0.1 eV, is highest (2.78) at −1.35 eV. Within 1.5 eV of the Fermi level it is lowest (0.35) at the upper end of that range.", "The remaining notes are on the crystal's structure and ground state.", "The magnetic order is undecided, since the lowest states are too close to rank with confidence."]}, "run_times": {"this_property": ["Our DFT code, r²SCAN single point with density of states (12 atoms, 768 k-points, 2,883-point k-mesh for the density of states, spin-polarised): 85 s on 16 vCPUs (AMD EPYC)."]}}